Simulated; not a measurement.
{"formula": "Y6GeAs5", "space_group": "C2/m", "property": "Bader charges", "method": {"name": "r²SCAN, with Bader's analysis of the density", "program": "our DFT code", "known_error": "In our tests on over 100 crystals, our DFT code's and VASP's mean charges of an element differed by 0.01 e in the median, and by about 0.3 e at most, in perchlorates, where our DFT code's match a calculation with all the electrons."}, "notes": ["A Bader charge is not an oxidation state: in a salt it's usually smaller, and in an alloy it also counts how the atoms share the space.", "Our own script averages the atoms' charges, and gives any maximum of the density on a bond between two like atoms of a non-metal or metalloid to those atoms.", "Electrons between the atoms, as in an electride, count as an atom's unless the density has a maximum there."], "values": {"mean_charges_e": {"Y": 1.8, "Ge": -1.81, "As": -1.79}, "mean_basin_volumes_Å3": {"Y": 15.8, "Ge": 34.4, "As": 33.7}}, "structure": {"cell": {"a": 7.145, "b": 12.394, "c": 7.131, "beta": 109.6}, "sites": [["Y", "4i", 0.2512, 0, 0.7494], ["Y", "8j", 0.2494, 0.3325, 0.7503], ["Ge", "2a", 0, 0, 0], ["As", "2d", 0, 0.5, 0.5], ["As", "4g", 0, 0.3336, 0], ["As", "4h", 0, 0.1671, 0.5]], "relaxed_in": "r²SCAN", "starting_structure": "a calculated one from the Alexandria database"}, "ground_state": {"method": "r²SCAN", "program": "our DFT code", "energy_above_hull_meV_per_atom": 49, "magnetic_order": "none"}, "run_times": {"this_property": ["Our DFT code, r²SCAN single point with Bader charges (12 atoms, 288 k-points): 17 s on 16 vCPUs (Intel Xeon)."]}}